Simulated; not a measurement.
{"formula": "ZnBe2F6", "space_group": "C2/c", "property": "relaxed structure and formation energy", "method": {"name": "r²SCAN", "program": "dft", "known_error": "On oxides and halides in our tests, it missed measured formation enthalpies by 0.07 eV per atom and volumes by 1% on average. Its competing phases and elements may have used any of our builds. Put on one zero, their energies agreed within 0.13 meV per atom in nine of ten, but about one magnetic run in fifty ended in another state."}, "notes": ["A learned potential took the relaxation's first steps, and DFT finished it. No distortion of lower symmetry was looked for, except any that an order of spins or orbitals brings, so the crystal may be unstable against one.", "The hull is built from a list of measured and predicted phases of these elements, in the same method. Most of those were relaxed by a learned potential and then loosely by DFT, which in a few left the potential's cell as it was.", "A label such as F1 counts that element's sites, in the structure's order.", "The formation energy is relative to hcp Zn, hcp Be and F₂ molecules.", "Our list of phases has no other structure of this formula, so none was compared.", "The gap of a halide in r²SCAN is typically 25 to 35% too narrow, by our tests."], "structure": {"cell": {"a": 9.472, "b": 8.679, "c": 5.133, "beta": 109.08}, "sites": [["Zn", "4e", 0, 0.1119, 0.25], ["Be", "8f", 0.1998, 0.4175, 0.2347], ["F", "8f", 0.1228, 0.0712, 0.6534], ["F", "8f", 0.1452, 0.4924, 0.4598], ["F", "8f", 0.1486, 0.2501, 0.1933]], "relaxed_in": "r²SCAN", "before_relaxation": {"source": "a calculated one from the Alexandria database", "space_group": "C2/c", "cell": {"a": 9.65, "b": 8.849, "c": 5.204, "beta": 109.11}, "sites": [["Zn", "4e", 0, 0.1145, 0.25], ["Be", "8f", 0.2005, 0.4186, 0.2357], ["F", "8f", 0.1233, 0.0702, 0.6527], ["F", "8f", 0.147, 0.4945, 0.4593], ["F", "8f", 0.1483, 0.2534, 0.1957]]}}, "values": {"formation_energy_eV_per_atom": -3.181, "energy_above_hull_meV_per_atom": 18, "cohesive_energy_eV_per_atom": 4.77, "band_gap_eV": 6.7, "gap_is_direct": false, "least_direct_gap_eV": 6.91, "density_g_per_cm3": 3.29, "volume_Å3_per_atom": 11.08, "magnetic_order": "none", "dimensions_of_bonding": 3, "is_polar": false, "nearest_neighbours_Å": {"Be–F": 1.52, "Zn–F": 1.94}, "neighbours": {"Zn": "6 F (2 at 1.94, 2 at 2.05 and 2 at 2.12 Å) [ZnF₆ octahedron, angles 79 to 104°]", "Be": "4 F (1 at 1.52, 2 at 1.55 and 1 at 1.59 Å) [BeF₄ tetrahedron]", "F1": "1 Be at 1.59 Å and 2 Zn at 2.05 and 2.12 Å", "F2": "2 Be at 1.55 Å (143° apart)", "F3": "1 Be at 1.52 Å and 1 Zn at 1.94 Å"}, "shortest_distances_of_other_pairs_Å": {"Be–Be": 2.94, "Zn–Be": 3.2, "Zn–Zn": 3.22}, "lowest_mixture_of_other_formulas": [{"formula": "BeF2", "space_group": "P3_121", "share_of_atoms": 0.667, "formation_energy_eV_per_atom": -3.503, "structure_is_from": "the Materials Project"}, {"formula": "ZnF2", "space_group": "P4_2/mnm", "share_of_atoms": 0.333, "formation_energy_eV_per_atom": -2.591, "structure_is_from": "the Materials Project"}], "energy_above_that_mixture_meV_per_atom": 18}, "notes_on_the_results": {"notes": ["Through its 6 F, Zn shares edges with 2 Zn, and corners with 6 Be. Through its 4 F, Be shares corners with 3 Zn and 2 Be (Be–F–Be 143°).", "No moments survive from a start with parallel spins.", "The band gap is indirect, from a point near k = (0.98, 0, −0.24) to Γ. The least direct gap lies at Γ. Here k is in the reciprocal axes of the conventional cell."]}, "run_times": {"relaxation_and_ground_state": ["The learned potential PET-MAD, first guess at the structure, which DFT may not use (18 atoms): 9 s on 4 vCPUs (AMD EPYC).", "r²SCAN single point (18 atoms, 48 k-points, spin-polarised): 26 s on 4 vCPUs (Intel Xeon).", "r²SCAN single point (18 atoms, 196 k-points): 10 s on 16 vCPUs (Intel Xeon).", "r²SCAN relaxation (18 atoms, 48 k-points, 4 steps): 6 s on 16 vCPUs (Intel Xeon).", "r²SCAN single point with band energies (18 atoms, 48 k-points, bands at 106 k-points): 10 s on 16 vCPUs (Intel Xeon).", "r²SCAN single point with band energies (18 atoms, 48 k-points, bands at 31 k-points): 7 s on 4 vCPUs (AMD EPYC).", "Together these used 9.7 vCPU-minutes."]}}